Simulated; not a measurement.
{"formula": "SiP2", "space_group": "Pa-3", "property": "relaxed structure and ground state", "method": {"name": "vdW-DF2", "program": "VASP 6.6.1", "in_general": "The crystal is relaxed with density functional theory in VASP, a plane-wave PAW code, using vdW-DF2, a nonlocal van der Waals functional, with spin. DFT starts from a learned potential's guess (PET-MAD or PET-OMat) where that lies near the starting structure, and from the starting structure too where the guess goes far. A few collinear magnetic orders are tried wherever a moment survives, and the relaxation keeps the starting symmetry unless such an order lowers it. All this is at 0 K, for perfectly ordered crystals, without zero-point energy, spin–orbit coupling or a Hubbard U. VASP gives the energies, forces and stresses, and our own optimiser moves the atoms and the cell, with the stress corrected for the finite cutoff."}, "structure": {"cell": {"a": 5.925}, "sites": [["Si", "4a", 0, 0, 0], ["P", "8c", 0.3931, 0.3931, 0.3931]], "relaxed_in": "vdW-DF2", "starting_structure": "a measured one from the Crystallography Open Database", "before_relaxation": {"space_group": "Pa-3", "cell": {"a": 5.691}, "sites": [["Si", "4a", 0, 0, 0], ["P", "8c", 0.3906, 0.3906, 0.3906]]}}, "values": {"volume_Å3_per_atom": 17.34, "density_g_per_cm3": 2.87, "formation_energy_eV_per_atom": 0.077, "band_gap_eV": 0.0, "magnetic_order": "none"}, "measured": ["Measured at an unlisted temperature: a = 5.691 Å (Zeitschrift für Kristallographie 167, 1, 1984; COD 8104412). The relaxed volume is 12.8% larger. In the measured cell, the relaxed fractional coordinates put every atom within 0.03 Å of its measured place."], "notes_on_the_results": {"notes": ["Relaxed SiP₂: space group Pa-3, 12 atoms in the primitive cell, 17.34 Å³ per atom, 2.87 g/cm³", "Neighbours: Si has 6 P at 2.50 Å [SiP₆ octahedron, angles 86 to 94°]. P has 1 P at 2.19 Å and 3 Si at 2.50 Å.", "Formation energy: 0.077 eV per atom, from Si (space group Fd-3m) and black P (space group Cmce; measured enthalpies start from red P or else from white P, which lies higher).", "Magnetism: no moments survive from a start with parallel spins.", "Band gap (vdW-DF2): none, as the valence and conduction bands overlap, by at least 0.59 eV. The density of states at the Fermi level, averaged over about 0.1 eV, is 0.15 per eV per atom."]}, "run_times": {"this_calculation": ["VASP, vdW-DF2 single point, 2 runs (12 atoms): 16 s (3×3×3 k-mesh, spin-polarised, light settings) and 37 s (250 k-points) on 16 vCPUs (Intel Xeon).", "The learned potential PET-OMat, finite-difference Hessian to precondition DFT's relaxation (12 atoms): 12 s on 4 vCPUs (AMD EPYC).", "VASP, vdW-DF2 relaxation (12 atoms, 5×5×5 k-mesh, 3 steps): 43 s on 16 vCPUs (Intel Xeon).", "VASP, vdW-DF2 single point with band energies (12 atoms, 250 k-points, bands at 130 k-points): 68 s on 16 vCPUs (Intel Xeon).", "Together these used 45 vCPU-minutes."]}}